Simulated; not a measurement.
{"formula": "Cd4Se3S", "space_group": "Pmn2_1", "property": "Raman spectrum", "method": {"name": "harmonic modes at Γ, from force constants by displacements in r²SCAN+rVV10, and Born charges and Raman tensors by perturbation theory in r²SCAN, with Placzek's formula for a powder's areas at 532 nm and 300 K, off resonance", "program": "The DFT code, with our own scripts for the modes, their symmetries and their areas", "known_error": "In our tests on 40 insulators, half of 110 measured Raman lines were met within 1.4%, and nine in ten within 7%; the line of largest area was the one that is measured strongest in 8 of 10 crystals (whose spectra we took from memory), and no efficiency was set against a measured one."}, "notes": ["Strongest means of largest area. Widths aren't calculated, and a narrow line may stand taller.", "Only a few kinds of bond are examined in naming a mode's motion, so it may also stretch others.", "Stability away from Γ wasn't calculated.", "The remaining notes are on the crystal's structure and ground state.", "The gap in r²SCAN+rVV10 is typically 20 to 30% too narrow, by our tests."], "caution": "Some of these results are doubtful; see the notes after them.", "values": {"lines_allowed_by_symmetry": 45, "strongest_line_cm-1": 167, "strongest_line_percent_of_area": 15, "strongest_line_efficiency_1e-9_per_cm_per_sr": 32, "total_efficiency_1e-9_per_cm_per_sr": 210, "lines": [{"frequency_cm-1": 32, "symmetry": "A2", "area_percent_of_strongest": null, "kinetic_energy_and_motion": "Cd 65%, Se 34%"}, {"frequency_cm-1": 33, "symmetry": "A1", "area_percent_of_strongest": null, "kinetic_energy_and_motion": "Cd 68%, Se 29%"}, {"frequency_cm-1": 34, "symmetry": "A2", "area_percent_of_strongest": null, "kinetic_energy_and_motion": "Cd 72%, Se 22%"}, {"frequency_cm-1": 41, "symmetry": "B1", "area_percent_of_strongest": null, "kinetic_energy_and_motion": "Cd 74%, Se 24%"}, {"frequency_cm-1": 48, "symmetry": "A2", "area_percent_of_strongest": null, "kinetic_energy_and_motion": "Cd 71%, Se 29%"}, {"frequency_cm-1": 49, "symmetry": "B2", "area_percent_of_strongest": null, "kinetic_energy_and_motion": "Cd 73%, Se 25%"}, {"frequency_cm-1": 50, "symmetry": "A1", "area_percent_of_strongest": null, "kinetic_energy_and_motion": "Cd 75%, Se 22%"}, {"frequency_cm-1": 52, "symmetry": "B1", "area_percent_of_strongest": 10, "kinetic_energy_and_motion": "Cd 74%, Se 22%"}, {"frequency_cm-1": 53, "symmetry": "B2", "area_percent_of_strongest": "<1", "kinetic_energy_and_motion": "Cd 77%, Se 16%"}, {"frequency_cm-1": 57, "symmetry": "A2", "area_percent_of_strongest": 6, "kinetic_energy_and_motion": "Cd 78%, Se 20%"}, {"frequency_cm-1": 58, "symmetry": "B2", "area_percent_of_strongest": 2, "kinetic_energy_and_motion": "Cd 80%, Se 15%"}, {"frequency_cm-1": 59, "symmetry": "A1", "area_percent_of_strongest": 6, "kinetic_energy_and_motion": "Cd 81%, Se 15%"}, {"frequency_cm-1": 59, "symmetry": "B1", "area_percent_of_strongest": 2, "kinetic_energy_and_motion": "Cd 77%, Se 22%"}, {"frequency_cm-1": 63, "symmetry": "A1", "area_percent_of_strongest": 15, "kinetic_energy_and_motion": "Cd 81%"}, {"frequency_cm-1": 108, "symmetry": "A2", "area_percent_of_strongest": 1, "kinetic_energy_and_motion": "Cd 81%, Se 15%"}, {"frequency_cm-1": 109, "symmetry": "B2", "area_percent_of_strongest": "<1", "kinetic_energy_and_motion": "Cd 77%, Se 21%"}, {"frequency_cm-1": 117, "symmetry": "B2", "area_percent_of_strongest": "<1", "kinetic_energy_and_motion": "Cd 80%, Se 18%"}, {"frequency_cm-1": 126, "symmetry": "B2", "area_percent_of_strongest": "<1", "kinetic_energy_and_motion": "Cd 90%"}, {"frequency_cm-1": 128, "symmetry": "B1", "area_percent_of_strongest": "<1", "kinetic_energy_and_motion": "Cd 100%"}, {"frequency_cm-1": 129, "symmetry": "A1", "area_percent_of_strongest": 9, "kinetic_energy_and_motion": "Cd 100%"}, {"frequency_cm-1": 137, "symmetry": "A1", "area_percent_of_strongest": 100, "kinetic_energy_and_motion": "Cd 99%"}, {"frequency_cm-1": 167, "symmetry": "A1", "area_percent_of_strongest": 100, "kinetic_energy_and_motion": "Se 66%, Cd 34%; stretches Cd–Se"}, {"frequency_cm-1": 169, "symmetry": "B1", "area_percent_of_strongest": 46, "kinetic_energy_and_motion": "Se 78%, Cd 22%; stretches Cd–Se"}, {"frequency_cm-1": 172, "symmetry": "B2", "area_percent_of_strongest": 36, "kinetic_energy_and_motion": "Se 62%, Cd 38%; stretches Cd–Se"}, {"frequency_cm-1": 174, "symmetry": "A1", "area_percent_of_strongest": 39, "kinetic_energy_and_motion": "Se 74%, Cd 26%; stretches Cd–Se"}, {"frequency_cm-1": 175, "symmetry": "A2", "area_percent_of_strongest": 37, "kinetic_energy_and_motion": "Se 66%, Cd 34%; stretches Cd–Se"}, {"frequency_cm-1": 176, "symmetry": "B1", "area_percent_of_strongest": 18, "kinetic_energy_and_motion": "Se 71%, Cd 27%; stretches Cd–Se"}, {"frequency_cm-1": 176, "symmetry": "B2", "area_percent_of_strongest": 6, "kinetic_energy_and_motion": "Se 69%, Cd 31%; stretches Cd–Se"}, {"frequency_cm-1": 176, "symmetry": "A2", "area_percent_of_strongest": 10, "kinetic_energy_and_motion": "Se 68%, Cd 32%; stretches Cd–Se"}, {"frequency_cm-1": 177, "symmetry": "A1", "area_percent_of_strongest": 8, "kinetic_energy_and_motion": "Se 82%, Cd 17%; stretches Cd–Se"}, {"frequency_cm-1": 180, "symmetry": "A2", "area_percent_of_strongest": 15, "kinetic_energy_and_motion": "Se 69%, Cd 30%; stretches Cd–Se"}, {"frequency_cm-1": 181, "symmetry": "A1", "area_percent_of_strongest": 4, "kinetic_energy_and_motion": "Se 84%; stretches Cd–Se"}, {"frequency_cm-1": 185, "symmetry": "B1", "area_percent_of_strongest": 1, "kinetic_energy_and_motion": "Se 71%, Cd 29%; stretches Cd–Se"}, {"frequency_cm-1": 185, "symmetry": "B2", "area_percent_of_strongest": "<1", "kinetic_energy_and_motion": "Se 73%, Cd 27%; stretches Cd–Se"}, {"frequency_cm-1": 188, "symmetry": "B2", "area_percent_of_strongest": 2, "kinetic_energy_and_motion": "Se 79%, Cd 21%; stretches Cd–Se"}, {"frequency_cm-1": 188, "symmetry": "B1", "area_percent_of_strongest": 6, "kinetic_energy_and_motion": "Se 75%, Cd 24%; stretches Cd–Se"}, {"frequency_cm-1": 188, "symmetry": "A2", "area_percent_of_strongest": 5, "kinetic_energy_and_motion": "Se 74%, Cd 26%; stretches Cd–Se"}, {"frequency_cm-1": 192, "symmetry": "A1", "area_percent_of_strongest": 5, "kinetic_energy_and_motion": "Se 75%, Cd 24%; stretches Cd–Se"}, {"frequency_cm-1": 194, "symmetry": "B2", "area_percent_of_strongest": "<1", "kinetic_energy_and_motion": "Se 77%, Cd 22%; stretches Cd–Se"}, {"frequency_cm-1": 267, "symmetry": "B1", "area_percent_of_strongest": 29, "kinetic_energy_and_motion": "S 88%; stretches Cd–S"}, {"frequency_cm-1": 268, "symmetry": "A1", "area_percent_of_strongest": 33, "kinetic_energy_and_motion": "S 89%; stretches Cd–S"}, {"frequency_cm-1": 269, "symmetry": "B2", "area_percent_of_strongest": 6, "kinetic_energy_and_motion": "S 89%; stretches Cd–S"}, {"frequency_cm-1": 270, "symmetry": "A1", "area_percent_of_strongest": 46, "kinetic_energy_and_motion": "S 87%; stretches Cd–S"}, {"frequency_cm-1": 271, "symmetry": "B2", "area_percent_of_strongest": 29, "kinetic_energy_and_motion": "S 88%; stretches Cd–S"}, {"frequency_cm-1": 272, "symmetry": "A2", "area_percent_of_strongest": 26, "kinetic_energy_and_motion": "S 87%; stretches Cd–S"}], "optical_modes_by_where_symmetry_allows_them": {"Raman": "10A2", "Raman and infrared": "13A1 + 9B1 + 13B2"}, "mean_electronic_permittivity": 6.12}, "structure": {"cell": {"a": 8.544, "b": 7.399, "c": 6.966}, "sites": [["Cd", "2a", 0, 0.1551, 0], ["Cd", "2a", 0, 0.83, 0.4846], ["Cd", "4b", 0.2437, 0.6707, 0.0009], ["Se", "2a", 0, 0.1633, 0.6203], ["Se", "4b", 0.2491, 0.3324, 0.1211], ["S", "2a", 0, 0.8316, 0.1202]], "relaxed_in": "r²SCAN+rVV10", "starting_structure": "a calculated one from the Alexandria database"}, "ground_state": {"method": "r²SCAN+rVV10", "program": "dft", "energy_above_hull_meV_per_atom": 2, "magnetic_order": "none"}, "notes_on_the_results": {"notes": ["Its lines under 50 cm⁻¹ aren't counted among the strongest, in the shares or in the efficiencies. They lie close to the laser's own line, and their areas go nearly as the inverse square of an unsure frequency. As calculated, and in percent of the strongest line above 50 cm⁻¹, those areas are 5 at 32, 66 at 33, 67 at 34, under 1 at 41, 5 at 48, 4 at 49 and 7 at 50 cm⁻¹.", "The line at 137 cm⁻¹ is 100% as strong as the strongest, so a small error could make them change places.", "A spectrum might not resolve the strongest and the line at 168.6 cm⁻¹. As one line, they would have an efficiency of 47.3 × 10⁻⁹ per cm and steradian, but only vibrations that symmetry makes equal count as one line here.", "In the vibration at 167 cm⁻¹, with the largest move of an atom taken as 0.1 Å, the first-order changes of length include −0.01 to +0.05 Å for Cd–S (2.54 Å long) and −0.08 to +0.15 Å for Cd–Se (2.64 to 2.65 Å long).", "For the three strongest lines above 50 cm⁻¹, the sites with at least 15% of the kinetic energy are: Se2 (40%), Se1 (27%) and Cd3 (18%) in the A1 line at 167 cm⁻¹; Cd3 (53%), Cd1 (24%) and Cd2 (22%) in the A1 line at 137 cm⁻¹; Se2 (44%) and Se1 (34%) in the B1 line at 169 cm⁻¹. An element's sites are numbered in the structure's order.", "With a least direct gap of only 1.20 eV in r²SCAN+rVV10, the Raman strengths are rough, and in our test a gap of 1.2 eV gave ZnO the wrong strongest line. They grow fast as a gap narrows, so any error in the gap shows in them, and a laser of 2.33 eV that is near the real gap, or above it, gives other strengths, by resonance.", "Polar modes are given at their transverse frequencies, with only the Raman area that is scattered within about 15 cm⁻¹ of those. Their longitudinal and oblique waves scatter at other frequencies, up to 285 cm⁻¹, and are left out of the lines, the total and the shares."]}, "run_times": {"this_property": ["r²SCAN+rVV10 finite-difference Γ-point phonons with their ground state (16 atoms, 54 k-points): 14 s on one H100 GPU.", "r²SCAN DFPT permittivity and Born charges with their ground state (16 atoms, 54 k-points, 250-point k-mesh for the density and further k-points of its own for the field's response): 12 s on one H100 GPU.", "r²SCAN DFPT Raman tensors and χ⁽²⁾ with their ground state (16 atoms, 36 k-points, 294-point k-mesh for the density and further k-points of its own for the field's response): 25 min on 16 vCPUs (AMD EPYC).", "Together these used 6.7 vCPU-hours and 26 s of an H100."]}}